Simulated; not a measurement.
{"formula": "ZrHSeCl", "space_group": "R3m", "property": "spin–orbit splittings at the band edges", "method": {"name": "r²SCAN with spin–orbit coupling", "program": "dft", "known_error": "In our tests on 11 semiconductors with no atom heavier than tellurium, r²SCAN's split-off energies were typically 5% under the measured ones (in Carrier and Wei, arXiv:cond-mat/0403409), while its gaps are usually too narrow, and its spin splittings have had only one test against measurement (Sakano et al., arXiv:1205.3005)."}, "notes": ["The bands, and so the gap, were made self-consistent with spin–orbit coupling, with no atom moved.", "Coordinates of k are in the reciprocal axes of the conventional cell.", "The remaining notes are on the crystal's structure and ground state.", "The gap in r²SCAN+rVV10 is typically 20 to 30% too narrow, by our tests."], "structure": {"cell": {"a": 3.546, "c": 19.862}, "sites": [["Zr", "3a", 0, 0, 0], ["H", "3a", 0, 0, 0.3357], ["Se", "3a", 0, 0, 0.5786], ["Cl", "3a", 0, 0, 0.7551]], "relaxed_in": "r²SCAN+rVV10", "starting_structure": "a calculated one from the Alexandria database"}, "values": {"r²SCAN_gap_without_the_coupling_eV": 2.16, "r²SCAN_gap_with_the_coupling_eV": 2.03, "valence_top_at": "near k = (0.1, 0, 1.35)", "conduction_bottom_at": "near k = (0.19, 0, 0.13)", "valence_spin_splitting_meV": 190, "conduction_spin_splitting_meV": 46}, "ground_state": {"method": "r²SCAN+rVV10", "program": "dft", "energy_above_hull_meV_per_atom": 0, "magnetic_order": "none"}, "notes_on_the_results": {"notes": ["Without the coupling, neither edge is a threefold level that lies clear of the other bands, so no split-off energy is given.", "Spins at the valence edge: the band's two branches lie 195 meV apart. The edge is a valley away from the k-points at which time reversal makes them meet, so it has no linear coefficient.", "Spins at the conduction edge: the band's two branches lie 46 meV apart. The edge is a valley away from the k-points at which time reversal makes them meet, so it has no linear coefficient. Of such points the band comes nearest to the edge at the zone-boundary point k = (0, 0, 1.5), 187 meV higher, near which its branches part by 2αk, with α of 0.27 eV Å across [0 0 1] and next to nothing along it."]}, "run_times": {"this_property": ["r²SCAN single point, 2 runs (4 atoms): 4 s (196 k-points) and 5 s (578 k-points) on 4 vCPUs (AMD EPYC).", "r²SCAN single point with band energies, 3 runs (4 atoms, 196 k-points): from 3 s (bands at 38 k-points) to 6 s (bands at 100 k-points) on 4 vCPUs (AMD EPYC), summing to 13 s.", "r²SCAN+SOC single point with band energies (4 atoms, 196 k-points, with a search for the band edges over many further k-points): 14 s on 4 vCPUs (AMD EPYC).", "Together these used 2.4 vCPU-minutes."]}}